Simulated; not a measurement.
{"formula": "BaRhO3", "space_group": "P6_3/mmc", "property": "Raman spectrum", "method": {"name": "harmonic modes at Γ, from force constants by displacements in r²SCAN", "program": "The DFT code, with our own scripts for the modes and their symmetries", "known_error": "In our tests on 8 metals, half of 23 measured Raman lines were met within 2.1%, but three were 13 to 15% off; none of those crystals had an imaginary mode at Γ."}, "notes": ["Only a few kinds of bond are examined in naming a mode's motion, so it may also stretch others.", "The lines' areas aren't calculated.", "Scattering by magnons is left out.", "The k-points can move a metal's low modes far: in our tests a denser mesh raised one by half in one metal, and made a large imaginary one real in another.", "The remaining notes are on the crystal's structure and ground state.", "A real form can lie above another if it is made at high pressure or temperature. DFT can also misrank two forms, as r²SCAN puts rutile above anatase, and hcp Co above bcc.", "Without a U, r²SCAN can turn an insulating oxide or halide with moments into a metal.", "r²SCAN can give a metal moments that are too large, or that the real one lacks, and can choose the wrong order."], "caution": "Some of these results are doubtful; see the notes after them.", "structure": {"cell": {"a": 5.747, "c": 9.636}, "sites": [["Ba", "2a", 0, 0, 0], ["Ba", "2c", "1/3", "2/3", 0.25], ["Rh", "4f", "1/3", "2/3", 0.6138], ["O", "6g", 0.5, 0, 0], ["O", "6h", 0.8177, 0.6354, 0.25]], "relaxed_in": "r²SCAN", "starting_structure": "a measured one from the Crystallography Open Database"}, "values": {"lines_allowed_by_symmetry": 8, "strongest_line_cm-1": null, "strongest_line_percent_of_area": null, "strongest_line_efficiency_1e-9_per_cm_per_sr": null, "total_efficiency_1e-9_per_cm_per_sr": null, "lines": [{"frequency_cm-1": 86, "symmetry": "E2g", "kinetic_energy_and_motion": "Ba 89%"}, {"frequency_cm-1": 184, "symmetry": "E2g", "kinetic_energy_and_motion": "Rh 63%, O 26%"}, {"frequency_cm-1": 244, "symmetry": "E1g", "kinetic_energy_and_motion": "Rh 87%"}, {"frequency_cm-1": 291, "symmetry": "A1g", "kinetic_energy_and_motion": "Rh 92%"}, {"frequency_cm-1": 364, "symmetry": "E2g", "kinetic_energy_and_motion": "O 87%"}, {"frequency_cm-1": 443, "symmetry": "E1g", "kinetic_energy_and_motion": "O 87%; stretches Rh–O"}, {"frequency_cm-1": 526, "symmetry": "E2g", "kinetic_energy_and_motion": "O 83%, Rh 17%; stretches Rh–O"}, {"frequency_cm-1": 606, "symmetry": "A1g", "kinetic_energy_and_motion": "O 92%; stretches Rh–O"}], "optical_modes_by_where_symmetry_allows_them": {"Raman": "2A1g + 2E1g + 4E2g", "infrared": "5A2u + 7E1u", "neither Raman nor infrared": "A1u + A2g + 3B1g + 2B1u + 5B2u + 6E2u"}}, "ground_state": {"method": "r²SCAN", "program": "dft", "energy_above_hull_meV_per_atom": 15, "magnetic_order": "ferromagnetic"}, "notes_on_the_results": {"notes": ["In r²SCAN the crystal has no gap, so any laser would be in resonance.", "An imaginary frequency means that in r²SCAN the crystal would distort along that vibration. Moving the atoms along the vibration at 82i cm⁻¹ would lower the space group to P-62c.", "An imaginary mode, B1u at 82i cm⁻¹, isn't Raman-active, and so isn't among the lines.", "Its harmonic spectrum, by frozen waves, has a mode of 83i cm⁻¹ at Γ, so the crystal may distort at 0 K, and all of this is for the undistorted structure. r²SCAN can invent an imaginary mode in a magnetic metal: in our test it gave a stable ferromagnet (hcp Co) a large one, in two programs.", "The remaining notes are on the crystal's structure and ground state.", "The crystal lies 15 meV per atom above another structure of this formula, one from our own calculations in space group Pnma.", "The Rh ions lie on a symmetry axis and, by a rough count from the net moment, may have their d level partly filled. Uniform strains that split it led to no clearly lower state, but no run started from a Jahn–Teller distortion that alternates from ion to ion. So r²SCAN could have missed a gap that needs such a distortion, or an order of the orbitals or charges.", "The ground state leaves out spin–orbit coupling, which is strong on Rh, and can change or remove the moments, and with them the order and any gap."]}, "run_times": {"this_property": ["r²SCAN finite-difference Γ-point phonons with their ground state (20 atoms, 405 k-points, spin-polarised): 13 min on 16 vCPUs (AMD EPYC)."]}}